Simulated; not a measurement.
{"formula": "RbAs4O6F", "space_group": "P6/mmm", "property": "relaxed structure and formation energy", "method": {"name": "r²SCAN+rVV10", "program": "dft", "known_error": "On layered crystals in our tests, it missed measured formation enthalpies by 0.08 eV per atom and volumes by 1.9% on average. Its competing phases and elements may have used any of our builds. Put on one zero, their energies agreed within 0.13 meV per atom in nine of ten, but about one magnetic run in fifty ended in another state."}, "notes": ["A learned potential took the relaxation's first steps, and DFT finished it. No distortion of lower symmetry was looked for, except any that an order of spins or orbitals brings, so the crystal may be unstable against one.", "The hull is built from a list of measured and predicted phases of these elements, in the same method. Most of those were relaxed by a learned potential and then loosely by DFT, which in a few left the potential's cell as it was.", "The formation energy is relative to bcc Rb, grey As, O₂ molecules and F₂ molecules.", "Our list of phases has no other structure of this formula, so none was compared.", "The gap in r²SCAN+rVV10 is typically 20 to 30% too narrow, by our tests."], "values": {"formation_energy_eV_per_atom": -1.507, "energy_above_hull_meV_per_atom": 62, "cohesive_energy_eV_per_atom": 4.09, "band_gap_eV": 3.71, "gap_is_direct": false, "least_direct_gap_eV": 3.87, "density_g_per_cm3": 3.96, "volume_Å3_per_atom": 17.47, "magnetic_order": "none", "dimensions_of_bonding": 2, "is_polar": false, "nearest_neighbours_Å": {"As–O": 1.8, "Rb–O": 3.12, "As–F": 3.49}, "neighbours": {"Rb": "12 O at 3.12 Å", "As": "3 O at 1.80 Å [AsO₃ trigonal pyramid]", "O": "2 As at 1.80 Å (114° apart) and 2 Rb at 3.12 Å", "F": "12 As at 3.49 Å"}, "lowest_mixture_of_other_formulas": [{"formula": "As2O3", "space_group": "P2_1/c", "share_of_atoms": 0.833, "formation_energy_eV_per_atom": -1.299, "structure_is_from": "the Materials Project"}, {"formula": "RbF", "space_group": "Fm-3m", "share_of_atoms": 0.167, "formation_energy_eV_per_atom": -2.916, "structure_is_from": "the Materials Project"}], "energy_above_that_mixture_meV_per_atom": 62}, "structure": {"cell": {"a": 5.219, "c": 8.889}, "sites": [["Rb", "1a", 0, 0, 0], ["As", "4h", "1/3", "2/3", 0.302], ["O", "6i", 0.5, 0, 0.1919], ["F", "1b", 0, 0, 0.5]], "relaxed_in": "r²SCAN+rVV10", "before_relaxation": {"source": "a calculated one from the Open Quantum Materials Database", "space_group": "P6/mmm", "cell": {"a": 5.253, "c": 8.678}, "sites": [["Rb", "1a", 0, 0, 0], ["As", "4h", "1/3", "2/3", 0.3036], ["O", "6i", 0.5, 0, 0.1878], ["F", "1b", 0, 0, 0.5]]}}, "notes_on_the_results": {"notes": ["Through its 3 O, As shares corners with 3 As (As–O–As 114°). That count leaves out Rb and F.", "The strongest bonds, judged by their lengths, form layers and single F atoms, and the shortest contact between those is As–F at 3.49 Å.", "No moments survive from a start with parallel spins.", "The band gap is indirect, from a point near k = (0.08, 0.04, 0) to K. The least direct gap lies at a point near k = (0.38, 0.25, 0). Here k is in the reciprocal axes of the conventional cell."]}, "run_times": {"relaxation_and_ground_state": ["The learned potential PET-MAD, first guess at the structure, which DFT may not use (12 atoms): 7 s on 4 vCPUs (AMD EPYC).", "r²SCAN+rVV10 single point (12 atoms, 75 k-points, spin-polarised): 11 s on 4 vCPUs (Intel Xeon).", "r²SCAN+rVV10 relaxation (12 atoms, 75 k-points, 7 steps): 21 s on 4 vCPUs (Intel Xeon).", "r²SCAN+rVV10 relaxation (12 atoms, 245 k-points, 2 steps): 10 s on 16 vCPUs (Intel Xeon).", "r²SCAN+rVV10 single point with band energies, 2 runs (12 atoms, 75 k-points): 10 s (bands at 26 k-points) and 13 s (bands at 50 k-points) on 4 vCPUs (Intel Xeon).", "Together these used 6.8 vCPU-minutes."]}}